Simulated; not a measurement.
{"formula": "Y2ScInS6", "space_group": "R3", "property": "point defect", "of": {"defect": "In on Sc's site"}, "method": {"name": "HSE06 supercell at one k-point, with the atoms held where r²SCAN left them after a search in PBEsol, and corrected for its size", "program": "VASP 6.6.1, with our DFT code for the band gap and the permittivities, and pydefect 0.10.1 for the correction"}, "notes": ["Charges from +2 to −2 were calculated, in a supercell of 50 atoms whose images lie 9.8 Å apart. There, at one mean-value k-point, away from Γ, VASP relaxed 17 defect structures with PBEsol, and then, with r²SCAN, the best at each charge that the defect held. A relaxation stops, often at its first step in the second functional, once it is predicted to gain under 4 meV more in the first or 8 meV in the second, and that gain is counted. One that runs out of steps may have up to 50 meV left. The size correction (after Kumagai and Oba) uses a static permittivity of 18 to 20 by axis.", "An electron that might trap itself beside it wasn't sought. This In has no valence electron left to give once the defect's charge is 0, so at +2 the further holes are on the host's atoms. Only the nearest neighbours are listed, so longer bonds may be left out.", "The remaining notes are on the crystal's structure and ground state.", "The gap in r²SCAN is typically 20 to 30% too narrow, by our tests."], "caution": "Some of these results are doubtful; see the notes after them.", "structure": {"cell": {"a": 6.731, "c": 17.961}, "sites": [["Y", "3a", 0, 0, 0], ["Y", "3a", 0, 0, 0.4954], ["Sc", "3a", 0, 0, 0.6978], ["In", "3a", 0, 0, 0.2024], ["S", "9b", 0.0415, 0.348, 0.7683], ["S", "9b", 0.0427, 0.684, 0.2684]], "relaxed_in": "r²SCAN", "starting_structure": "a calculated one from the Alexandria database"}, "values": {"host_band_gap_eV": 2.65, "stable_charges": null, "transition_levels": [{"charges": "+2/0", "above_valence_band_eV": null, "below_conduction_band_eV": null}]}, "ground_state": {"method": "r²SCAN", "program": "our DFT code", "energy_above_hull_meV_per_atom": 52, "magnetic_order": "none"}, "notes_on_the_results": {"notes": ["VASP then ran HSE06 on three of the defect's structures and on the perfect cell, with the atoms held. Those are the states that were stable in r²SCAN or might become so, and the hybrid hasn't tested any other charge. The valence-band top is the perfect cell's highest level, moved by r²SCAN's step from its k-point to the true top, and the gap of 2.6 eV is HSE06's by our DFT code.", "The study in r²SCAN has these doubts. A hole traps itself beside it by 0.18 eV, and in the perfect crystal by 0.15 eV, so the defect hardly binds it, and the energy and levels at a charge of +1 aren't counted. Whether a charge more positive than 0 is stable isn't known, since that turns on an energy that this method can't give. The hybrid ran only on its structures, so a level beside a charge of +1 isn't settled here either.", "As the Fermi level rises through the gap, the defect's charge seems to go from +2 to 0. (+2/0) isn't settled, and came out 0.29 eV above the valence-band top and 2.35 eV below the conduction-band bottom. It takes more than one electron at once (negative U), and there the charge +1 lies 0.20 eV higher. No negative state was found to be stable in the gap.", "Counting from the valence-band top, the study from r²SCAN's energies, in the same gap, has (+2/+1) at 0.12 eV; (+1/0) at 0.18 eV. That study's energy at a charge of +1 isn't plain r²SCAN's, whose self-interaction tends to spread a carrier. The trapped hole's energy is taken from its orbital, as calculated in the same structure without that carrier. Not all of that study's levels are settled.", "At a charge of 0, it has 6 S at 2.55 to 2.75 Å, where Sc had 6 S at 2.55 to 2.65 Å. At a charge of +2, it has 5 S at 2.48 to 2.73 Å, where Sc had 6 S at 2.55 to 2.65 Å (of which 1 S is now 3.12 Å away), and lies 0.5 Å off the site, and one S atom has moved 1.8 Å off its site, and two S have formed a bond of 2.09 Å.", "That near the valence-band top, and at so high a charge, (+2/0) may not lie in the gap at all, given the error of the correction for the cell's size.", "HSE06 often makes so wide a gap too narrow, by a few tenths of an eV or, in the widest, by over 2 eV, so levels may lie further from one edge or both than is given, and one just inside the true gap may be missed."], "on_the_method": {"known_error": "This sort of defect wasn't checked systematically, but donors' levels deeper than 0.1 eV were 0.3 eV from measured ones on average, and anion vacancies' 0.5 eV."}}, "run_times": {"this_property": ["Our DFT code, r²SCAN single point (10 atoms, 50 k-points): 8 s on 4 vCPUs (Intel Xeon).", "Our DFT code, HSE06 single point with band energies (10 atoms, 50 k-points, bands at 2 k-points): 43 s on 16 vCPUs (AMD EPYC).", "Our DFT code, r²SCAN single point with band energies (10 atoms, 98 k-points, bands at 4 k-points): 13 s on 4 vCPUs (Intel Xeon).", "Our DFT code, r²SCAN DFPT Γ-point phonons, permittivity and Born charges with their ground state (10 atoms, 4×4×4 k-mesh, further k-points of its own for the field's response): 39 s on 16 vCPUs (Intel Xeon).", "pydefect, finite-size charge corrections, 21 runs: 2 to 4 s each on 4 vCPUs, summing to 56 s.", "Its runs, timed or not, include those on the perfect crystal, and the semilocal search for the defect's structures."]}}